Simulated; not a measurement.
{"material": "amorphous Zn₀.₈Al₀.₂O₁.₁ on GaN", "family": "amorphous insulators on GaN and silicon carbide", "design": {"channel": "GaN", "host": "Zn", "guest": "Al", "share": 0.2, "nitrogen": 0}, "what": "one periodic stack of amorphous Zn₀.₈Al₀.₂O₁.₁ and GaN(0001), with two interfaces", "formula": "Al14Ga120Zn56H18N120O86", "method": "Quenched from the melt with the learned potential PET-MAD, and partly relaxed in r²SCAN with the channel's inner planes held. The barriers use this stack's line-up, HSE06 edges for the channel, and dielectric-dependent PBE0 edges for the vibrating glass. The channel is two mirrored halves, whose backs are capped with hydrogen and face each other across a gap.", "check_against_measurements": {"summary": "Barriers for holes were compared with 18 photoemission values from three groups, mostly of simple oxides on GaN. A change of insulator within one group's values was 0.63 eV off, against 1.03 eV for predicting no change, but among the metal oxides alone it was hardly better than predicting no change. Barriers for electrons failed the same check (1.6 eV off, no better than no change), and oxynitrides, the interface's own dipole and the other properties are unchecked.", "properties": {"barrier for holes": {"bar": "missed, with an error in a change of 0.63 eV, where 0.5 was allowed and predicting no change gives 1.03", "least_change_taken_as_resolved": "0.65 eV"}}, "failed": {"barrier for electrons": "an error in a change of 1.63 eV, against a bar of 0.50 and 1.60 for predicting no change"}}, "known_limit": "Against 12 measured cases on GaN and SiC, ten of this method's conduction edges were within about 0.8 eV, as often high as low. MgO's was about 3 eV too low, and that of an oxide of Al and Ti 1.5 eV too high. So a change in the barrier for electrons between insulators was no better than predicting none.", "caveats": ["By our own rule, a cell is partly crystallised if its cations' strongest Bragg peak is over half a perfect crystal's. Glassy ones have 0.15 to 0.4 of it, and some lie between.", "The hybrid's gaps of these glasses can miss those of real films by about 2 eV either way. Silica's is 9.9 eV against a measured 8.9 (Afanas'ev and Stesmans, 2000), and MgO's barriers on GaN are 2.3 eV for holes and 0.1 for electrons, against a measured 1.2 and 2.8 (Supardan and colleagues, 2019)."], "against_photoemission": "This very pair wasn't compared. In the check's ZnO on GaN, the barrier for holes is 0.71 eV below one group's measured value. This design may miss by another amount.", "quench_ps": 13.8, "partly_crystallised": false, "strongest_bragg_peak_of_the_cations": 0.251, "barriers_ev": {"electrons": 0.704, "holes": 0.064}, "r2scan_gap_at_one_k_point_ev": 1.227, "largest_force_left_ev_angstrom": 0.114, "structure_from_learned_potential": {"lattice_angstrom": [[9.567, 5.524, 0.0], [-9.567, 5.524, 0.0], [0.0, 0.0, 51.41]], "sites_fractional": [["Ga", 0.0034, 0.5044, 0.5443], ["Ga", 0.1682, 0.8356, 0.5447], ["Ga", 0.0011, 0.0036, 0.5452], ["Ga", 0.1701, 0.3368, 0.5446], ["Ga", 0.3369, 0.6711, 0.547], ["Ga", 0.3329, 0.1696, 0.5461], ["Ga", 0.5052, 0.5025, 0.5454], ["Ga", 0.6696, 0.8361, 0.5462], ["Ga", 0.5014, 0.0031, 0.5464], ["Ga", 0.6677, 0.3335, 0.5448], ["Ga", 0.8372, 0.6679, 0.5448], ["Ga", 0.8335, 0.1678, 0.5461], ["N", 0.1718, 0.6704, 0.5328], ["N", 0.3352, 0.0036, 0.5338], ["N", 0.1675, 0.1691, 0.5328], ["N", 0.3379, 0.5038, 0.5338], ["N", 0.503, 0.8373, 0.5339], ["N", 0.4997, 0.3334, 0.5332], ["N", 0.6712, 0.6697, 0.5335], ["N", 0.8346, 0.0026, 0.5333], ["N", 0.6668, 0.1671, 0.5332], ["N", 0.8346, 0.5012, 0.5326], ["N", 0.0004, 0.8358, 0.5332], ["N", 0.0022, 0.3356, 0.5334], ["Ga", 0.168, 0.6672, 0.4951], ["Ga", 0.3341, 0.0008, 0.4955], ["Ga", 0.1669, 0.1668, 0.495], ["Ga", 0.3341, 0.501, 0.4955], ["Ga", 0.5003, 0.8339, 0.4957], ["Ga", 0.4996, 0.3331, 0.4952], ["Ga", 0.6673, 0.6673, 0.4953], ["Ga", 0.8333, 0.0003, 0.4954], ["Ga", 0.6666, 0.1663, 0.4953], ["Ga", 0.8333, 0.5, 0.4948], ["Ga", 0.9999, 0.8337, 0.495], ["Ga", 1.0, 0.3332, 0.4952], ["N", 0.0, 0.5, 0.4828], ["N", 0.1667, 0.8333, 0.4828], ["N", 0.0, 0.0, 0.4828], ["N", 0.1667, 0.3333, 0.4828], ["N", 0.3333, 0.6667, 0.4828], ["N", 0.3333, 0.1667, 0.4828], ["N", 0.5, 0.5, 0.4828], ["N", 0.6667, 0.8333, 0.4828], ["N", 0.5, 0.0, 0.4828], ["N", 0.6667, 0.3333, 0.4828], ["N", 0.8333, 0.6667, 0.4828], ["N", 0.8333, 0.1667, 0.4828], ["Ga", 0.0, 0.5, 0.4447], ["Ga", 0.1667, 0.8333, 0.4447], ["Ga", 0.0, 0.0, 0.4447], ["Ga", 0.1667, 0.3333, 0.4447], ["Ga", 0.3333, 0.6667, 0.4447], ["Ga", 0.3333, 0.1667, 0.4447], ["Ga", 0.5, 0.5, 0.4447], ["Ga", 0.6667, 0.8333, 0.4447], ["Ga", 0.5, 0.0, 0.4447], ["Ga", 0.6667, 0.3333, 0.4447], ["Ga", 0.8333, 0.6667, 0.4447], ["Ga", 0.8333, 0.1667, 0.4447], ["N", 0.1667, 0.6667, 0.4323], ["N", 0.3333, 1.0, 0.4323], ["N", 0.1667, 0.1667, 0.4323], ["N", 0.3333, 0.5, 0.4323], ["N", 0.5, 0.8333, 0.4323], ["N", 0.5, 0.3333, 0.4323], ["N", 0.6667, 0.6667, 0.4323], ["N", 0.8333, 1.0, 0.4323], ["N", 0.6667, 0.1667, 0.4323], ["N", 0.8333, 0.5, 0.4323], ["N", 0.0, 0.8333, 0.4323], ["N", 1.0, 0.3333, 0.4323], ["Ga", 0.1667, 0.6667, 0.3942], ["Ga", 0.3333, 1.0, 0.3942], ["Ga", 0.1667, 0.1667, 0.3942], ["Ga", 0.3333, 0.5, 0.3942], ["Ga", 0.5, 0.8333, 0.3942], ["Ga", 0.5, 0.3333, 0.3942], ["Ga", 0.6667, 0.6667, 0.3942], ["Ga", 0.8333, 1.0, 0.3942], ["Ga", 0.6667, 0.1667, 0.3942], ["Ga", 0.8333, 0.5, 0.3942], ["Ga", 0.0, 0.8333, 0.3942], ["Ga", 1.0, 0.3333, 0.3942], ["N", 0.0, 0.5, 0.3818], ["N", 0.1667, 0.8333, 0.3818], ["N", 0.0, 0.0, 0.3818], ["N", 0.1667, 0.3333, 0.3818], ["N", 0.3333, 0.6667, 0.3818], ["N", 0.3333, 0.1667, 0.3818], ["N", 0.5, 0.5, 0.3818], ["N", 0.6667, 0.8333, 0.3818], ["N", 0.5, 0.0, 0.3818], ["N", 0.6667, 0.3333, 0.3818], ["N", 0.8333, 0.6667, 0.3818], ["N", 0.8333, 0.1667, 0.3818], ["Ga", 0.0, 0.5, 0.3437], ["Ga", 0.1667, 0.8333, 0.3437], ["Ga", 0.0, 0.0, 0.3437], ["Ga", 0.1667, 0.3333, 0.3437], ["Ga", 0.3333, 0.6667, 0.3437], ["Ga", 0.3333, 0.1667, 0.3437], ["Ga", 0.5, 0.5, 0.3437], ["Ga", 0.6667, 0.8333, 0.3437], ["Ga", 0.5, 0.0, 0.3437], ["Ga", 0.6667, 0.3333, 0.3437], ["Ga", 0.8333, 0.6667, 0.3437], ["Ga", 0.8333, 0.1667, 0.3437], ["N", 0.1667, 0.6667, 0.3312], ["N", 0.3333, 1.0, 0.3312], ["N", 0.1667, 0.1667, 0.3312], ["N", 0.3333, 0.5, 0.3312], ["N", 0.5, 0.8333, 0.3312], ["N", 0.5, 0.3333, 0.3312], ["N", 0.6667, 0.6667, 0.3312], ["N", 0.8333, 1.0, 0.3312], ["N", 0.6667, 0.1667, 0.3312], ["N", 0.8333, 0.5, 0.3312], ["N", 0.0, 0.8333, 0.3312], ["N", 1.0, 0.3333, 0.3312], ["H", 0.3333, 1.0, 0.3114], ["H", 0.1667, 0.1667, 0.3114], ["H", 0.3333, 0.5, 0.3114], ["H", 0.5, 0.8333, 0.3114], ["H", 0.6667, 0.6667, 0.3114], ["H", 0.6667, 0.1667, 0.3114], ["H", 0.8333, 0.5, 0.3114], ["H", 0.0, 0.8333, 0.3114], ["H", 1.0, 0.3333, 0.3114], ["Ga", 0.9963, 0.4936, 0.0012], ["Ga", 0.1636, 0.8282, 0.0018], ["Ga", 0.0002, 0.9986, 0.9999], ["Ga", 0.1647, 0.329, 0.001], ["Ga", 0.3342, 0.6612, 0.0015], ["Ga", 0.3313, 0.1637, 0.0004], ["Ga", 0.4998, 0.4958, 0.0005], ["Ga", 0.6646, 0.8287, 0.9997], ["Ga", 0.4968, 0.9952, 0.9994], ["Ga", 0.6655, 0.3313, 0.002], ["Ga", 0.8314, 0.6654, 0.9982], ["Ga", 0.8301, 0.1616, 0.0004], ["N", 0.1664, 0.6611, 0.0125], ["N", 0.3319, 0.9965, 0.0122], ["N", 0.166, 0.1629, 0.0131], ["N", 0.334, 0.4963, 0.0127], ["N", 0.4993, 0.8305, 0.0123], ["N", 0.4972, 0.3298, 0.0128], ["N", 0.6657, 0.6636, 0.0121], ["N", 0.8304, 0.9947, 0.0118], ["N", 0.6625, 0.1605, 0.0124], ["N", 0.8335, 0.5018, 0.0125], ["N", 0.9969, 0.8295, 0.0122], ["N", 0.9968, 0.3281, 0.0131], ["Ga", 0.1666, 0.6658, 0.0509], ["Ga", 0.3338, 0.0001, 0.0506], ["Ga", 0.1666, 0.166, 0.0508], ["Ga", 0.3336, 0.4993, 0.0509], ["Ga", 0.5005, 0.8335, 0.0506], ["Ga", 0.4993, 0.3329, 0.0509], ["Ga", 0.6671, 0.6664, 0.0503], ["Ga", 0.8331, 0.9993, 0.0503], ["Ga", 0.6662, 0.1655, 0.0506], ["Ga", 0.8337, 0.5013, 0.0506], ["Ga", 0.9989, 0.8327, 0.0504], ["Ga", 0.9996, 0.3326, 0.0509], ["N", 0.0, 0.5, 0.063], ["N", 0.1667, 0.8333, 0.063], ["N", 0.0, 0.0, 0.063], ["N", 0.1667, 0.3333, 0.063], ["N", 0.3333, 0.6667, 0.063], ["N", 0.3333, 0.1667, 0.063], ["N", 0.5, 0.5, 0.063], ["N", 0.6667, 0.8333, 0.063], ["N", 0.5, 0.0, 0.063], ["N", 0.6667, 0.3333, 0.063], ["N", 0.8333, 0.6667, 0.063], ["N", 0.8333, 0.1667, 0.063], ["Ga", 0.0, 0.5, 0.101], ["Ga", 0.1667, 0.8333, 0.101], ["Ga", 0.0, 0.0, 0.101], ["Ga", 0.1667, 0.3333, 0.101], ["Ga", 0.3333, 0.6667, 0.101], ["Ga", 0.3333, 0.1667, 0.101], ["Ga", 0.5, 0.5, 0.101], ["Ga", 0.6667, 0.8333, 0.101], ["Ga", 0.5, 0.0, 0.101], ["Ga", 0.6667, 0.3333, 0.101], ["Ga", 0.8333, 0.6667, 0.101], ["Ga", 0.8333, 0.1667, 0.101], ["N", 0.1667, 0.6667, 0.1135], ["N", 0.3333, 1.0, 0.1135], ["N", 0.1667, 0.1667, 0.1135], ["N", 0.3333, 0.5, 0.1135], ["N", 0.5, 0.8333, 0.1135], ["N", 0.5, 0.3333, 0.1135], ["N", 0.6667, 0.6667, 0.1135], ["N", 0.8333, 1.0, 0.1135], ["N", 0.6667, 0.1667, 0.1135], ["N", 0.8333, 0.5, 0.1135], ["N", 0.0, 0.8333, 0.1135], ["N", 1.0, 0.3333, 0.1135], ["Ga", 0.1667, 0.6667, 0.1516], ["Ga", 0.3333, 1.0, 0.1516], ["Ga", 0.1667, 0.1667, 0.1516], ["Ga", 0.3333, 0.5, 0.1516], ["Ga", 0.5, 0.8333, 0.1516], ["Ga", 0.5, 0.3333, 0.1516], ["Ga", 0.6667, 0.6667, 0.1516], ["Ga", 0.8333, 1.0, 0.1516], ["Ga", 0.6667, 0.1667, 0.1516], ["Ga", 0.8333, 0.5, 0.1516], ["Ga", 0.0, 0.8333, 0.1516], ["Ga", 1.0, 0.3333, 0.1516], ["N", 0.0, 0.5, 0.164], ["N", 0.1667, 0.8333, 0.164], ["N", 0.0, 0.0, 0.164], ["N", 0.1667, 0.3333, 0.164], ["N", 0.3333, 0.6667, 0.164], ["N", 0.3333, 0.1667, 0.164], ["N", 0.5, 0.5, 0.164], ["N", 0.6667, 0.8333, 0.164], ["N", 0.5, 0.0, 0.164], ["N", 0.6667, 0.3333, 0.164], ["N", 0.8333, 0.6667, 0.164], ["N", 0.8333, 0.1667, 0.164], ["Ga", 0.0, 0.5, 0.2021], ["Ga", 0.1667, 0.8333, 0.2021], ["Ga", 0.0, 0.0, 0.2021], ["Ga", 0.1667, 0.3333, 0.2021], ["Ga", 0.3333, 0.6667, 0.2021], ["Ga", 0.3333, 0.1667, 0.2021], ["Ga", 0.5, 0.5, 0.2021], ["Ga", 0.6667, 0.8333, 0.2021], ["Ga", 0.5, 0.0, 0.2021], ["Ga", 0.6667, 0.3333, 0.2021], ["Ga", 0.8333, 0.6667, 0.2021], ["Ga", 0.8333, 0.1667, 0.2021], ["N", 0.1667, 0.6667, 0.2145], ["N", 0.3333, 1.0, 0.2145], ["N", 0.1667, 0.1667, 0.2145], ["N", 0.3333, 0.5, 0.2145], ["N", 0.5, 0.8333, 0.2145], ["N", 0.5, 0.3333, 0.2145], ["N", 0.6667, 0.6667, 0.2145], ["N", 0.8333, 1.0, 0.2145], ["N", 0.6667, 0.1667, 0.2145], ["N", 0.8333, 0.5, 0.2145], ["N", 0.0, 0.8333, 0.2145], ["N", 1.0, 0.3333, 0.2145], ["H", 0.3333, 1.0, 0.2344], ["H", 0.1667, 0.1667, 0.2344], ["H", 0.3333, 0.5, 0.2344], ["H", 0.5, 0.8333, 0.2344], ["H", 0.6667, 0.6667, 0.2344], ["H", 0.6667, 0.1667, 0.2344], ["H", 0.8333, 0.5, 0.2344], ["H", 0.0, 0.8333, 0.2344], ["H", 1.0, 0.3333, 0.2344], ["Zn", 0.0216, 0.7655, 0.6539], ["O", 0.571, 0.2957, 0.712], ["Zn", 0.889, 0.6688, 0.7699], ["Zn", 0.6948, 0.4435, 0.7344], ["O", 0.6269, 0.7962, 0.963], ["Al", 0.9721, 0.3826, 0.86], ["Zn", 0.5253, 0.4523, 0.8999], ["O", 0.8902, 0.825, 0.6315], ["Al", 0.6545, 0.6599, 0.9484], ["Zn", 0.8904, 0.2696, 0.6541], ["O", 0.2957, 0.0636, 0.8404], ["Zn", 0.8591, 0.2368, 0.7539], ["O", 0.3207, 0.5213, 0.6321], ["Al", 0.4871, 0.8145, 0.9497], ["Zn", 0.7453, 0.7173, 0.6962], ["O", 0.8946, 0.8964, 0.7054], ["O", 0.0063, 0.0188, 0.5815], ["O", 0.0269, 0.3831, 0.6296], ["Al", 0.3998, 0.9775, 0.8446], ["O", 0.2375, 0.7157, 0.7675], ["O", 0.6848, 0.4897, 0.6269], ["O", 0.7909, 0.7791, 0.7657], ["Zn", 0.826, 0.6993, 0.8213], ["O", 0.1195, 0.963, 0.6706], ["O", 0.5609, 0.3119, 0.9139], ["Zn", 0.857, 0.9237, 0.7419], ["Zn", 0.3394, 0.1424, 0.8062], ["O", 0.651, 0.4954, 0.7693], ["Zn", 0.3678, 0.5136, 0.5965], ["Zn", 0.0174, 0.0052, 0.6441], ["O", 0.0369, 0.3734, 0.7418], ["O", 0.0765, 0.3384, 0.8772], ["O", 0.9972, 0.7392, 0.8006], ["O", 0.271, 0.2163, 0.8826], ["Zn", 0.4624, 0.6141, 0.7178], ["O", 0.674, 0.3411, 0.9667], ["O", 0.9957, 0.4891, 0.9646], ["O", 0.3001, 0.1551, 0.5821], ["Al", 0.6265, 0.6322, 0.758], ["O", 0.6905, 0.1167, 0.8881], ["Al", 0.2776, 0.6425, 0.838], ["Zn", 0.6718, 0.1844, 0.5983], ["O", 0.177, 0.9614, 0.9242], ["O", 0.9015, 0.5649, 0.7408], ["O", 0.6061, 0.6551, 0.6688], ["O", 0.8634, 0.2591, 0.836], ["Zn", 0.4809, 0.5247, 0.8386], ["Zn", 0.4438, 0.6428, 0.8958], ["Zn", 0.2569, 0.0401, 0.8893], ["Zn", 0.8807, 0.0749, 0.7008], ["O", 0.7982, 0.0948, 0.6705], ["Zn", 0.9931, 0.6967, 0.7114], ["Zn", 0.7622, 0.5051, 0.859], ["Zn", 0.1601, 0.6469, 0.9555], ["O", 0.444, 0.0217, 0.678], ["Zn", 0.5455, 0.0597, 0.7884], ["Zn", 0.841, 0.8617, 0.5979], ["Zn", 0.5158, 0.3191, 0.9486], ["Zn", 0.427, 0.3399, 0.6953], ["Zn", 0.5188, 0.8452, 0.5973], ["O", 0.6415, 0.6763, 0.8196], ["Zn", 0.322, 0.4676, 0.9473], ["O", 0.5284, 0.5059, 0.5816], ["O", 0.5172, 0.8017, 0.71], ["O", 0.096, 0.5422, 0.8436], ["O", 0.3746, 0.9717, 0.8792], ["Zn", 0.5672, 0.7916, 0.8282], ["O", 0.544, 0.1145, 0.8245], ["O", 0.133, 0.1754, 0.6281], ["O", 0.5418, 0.9119, 0.8501], ["O", 0.0128, 0.5224, 0.5802], ["O", 0.4391, 0.9871, 0.7302], ["Zn", 0.0536, 0.6934, 0.8431], ["O", 0.2887, 0.6939, 0.665], ["Zn", 0.5898, 0.311, 0.6435], ["Zn", 0.3577, 0.8171, 0.7017], ["O", 0.511, 0.4994, 0.9634], ["Al", 0.0189, 0.6714, 0.5943], ["O", 0.3717, 0.6534, 0.8097], ["O", 0.1698, 0.3236, 0.9658], ["O", 0.79, 0.0553, 0.7361], ["O", 0.8446, 0.6511, 0.583], ["O", 0.0725, 0.6809, 0.6268], ["O", 0.4665, 0.6298, 0.7586], ["O", 0.533, 0.89, 0.7762], ["Zn", 0.3426, 0.8572, 0.644], ["Zn", 0.1502, 0.5377, 0.6877], ["O", 0.4703, 0.9546, 0.963], ["O", 0.6114, 0.6383, 0.9159], ["O", 0.2994, 0.1135, 0.7016], ["O", 0.1533, 0.8281, 0.5805], ["Zn", 0.7418, 0.6477, 0.6481], ["Zn", 0.2618, 0.9063, 0.749], ["Zn", 0.8251, 0.3304, 0.9543], ["Zn", 0.9971, 0.3468, 0.5938], ["Zn", 0.145, 0.3309, 0.7176], ["O", 0.8203, 0.6952, 0.9617], ["Zn", 0.6916, 0.2804, 0.8962], ["O", 0.9022, 0.7035, 0.8551], ["O", 0.5179, 0.863, 0.635], ["O", 0.164, 0.6697, 0.7118], ["Zn", 0.1884, 0.132, 0.9421], ["O", 0.0862, 0.1819, 0.9199], ["O", 0.4068, 0.3361, 0.8165], ["Zn", 0.6154, 0.0331, 0.6572], ["O", 0.0694, 0.1368, 0.7154], ["O", 0.1041, 0.8801, 0.7289], ["Zn", 0.7779, 0.3145, 0.81], ["O", 0.6781, 0.8401, 0.5821], ["O", 0.6655, 0.3435, 0.5807], ["Zn", 0.1764, 0.3435, 0.6476], ["O", 0.2655, 0.8022, 0.8329], ["O", 0.8277, 0.1665, 0.9643], ["Al", 0.1025, 0.0019, 0.7062], ["O", 0.8317, 0.1879, 0.5815], ["O", 0.0096, 0.0076, 0.9642], ["Zn", 0.5233, 0.9457, 0.8916], ["O", 0.4204, 0.2598, 0.6599], ["O", 0.4974, 0.0096, 0.5834], ["O", 0.3021, 0.9945, 0.6336], ["Zn", 0.3154, 0.9971, 0.5964], ["Zn", 0.5865, 0.9317, 0.7395], ["Zn", 0.321, 0.9753, 0.9473], ["O", 0.6846, 0.2101, 0.6361], ["O", 0.336, 0.6567, 0.9633], ["O", 0.7555, 0.4686, 0.8204], ["O", 0.0739, 0.3527, 0.6788], ["Al", 0.4589, 0.1162, 0.7087], ["O", 0.5576, 0.4413, 0.8635], ["Zn", 0.0081, 0.8448, 0.9481], ["O", 0.8519, 0.4191, 0.8778], ["Al", 0.1804, 0.2982, 0.8947], ["O", 0.3334, 0.4365, 0.7049], ["Zn", 0.5889, 0.4228, 0.8026], ["Al", 0.3139, 0.076, 0.6649], ["O", 0.6368, 0.5951, 0.7241], ["O", 0.3591, 0.6741, 0.5826], ["O", 0.391, 0.6134, 0.8592], ["Al", 0.3962, 0.7143, 0.7775], ["O", 0.883, 0.6566, 0.6793], ["O", 0.3287, 0.4503, 0.9107], ["Zn", 0.1955, 0.8183, 0.7973], ["Zn", 0.0882, 0.5638, 0.7466], ["Al", 0.6748, 0.4953, 0.5936], ["O", 0.1746, 0.3308, 0.5817], ["Zn", 0.1724, 0.5791, 0.6325], ["Zn", 0.9811, 0.1732, 0.9482], ["O", 0.3271, 0.0059, 0.7825], ["O", 0.1534, 0.8099, 0.9655], ["Zn", 0.6973, 0.109, 0.8497], ["O", 0.4588, 0.7975, 0.9167], ["Zn", 0.4649, 0.6793, 0.6544], ["Zn", 0.3936, 0.2563, 0.8533], ["O", 0.7217, 0.2266, 0.7766], ["O", 0.3463, 0.1603, 0.9638], ["Al", 0.156, 0.1687, 0.5942]]}, "structure_after_r2scan": {"lattice_angstrom": [[9.567, 5.524, 0.0], [-9.567, 5.524, 0.0], [0.0, 0.0, 51.41]], "sites_fractional": [["Ga", 0.0019, 0.5045, 0.5446], ["Ga", 0.1665, 0.8346, 0.5448], ["Ga", 0.9988, 0.0023, 0.5453], ["Ga", 0.1684, 0.3346, 0.5454], ["Ga", 0.3353, 0.6695, 0.5471], ["Ga", 0.3296, 0.1687, 0.5471], ["Ga", 0.5031, 0.5022, 0.5461], ["Ga", 0.668, 0.8363, 0.5468], ["Ga", 0.4998, 0.0028, 0.5465], ["Ga", 0.6661, 0.334, 0.5452], ["Ga", 0.8356, 0.6677, 0.5454], ["Ga", 0.8324, 0.168, 0.5466], ["N", 0.1708, 0.6698, 0.5328], ["N", 0.3335, 0.0037, 0.534], ["N", 0.1658, 0.168, 0.5329], ["N", 0.3358, 0.5019, 0.534], ["N", 0.5014, 0.8368, 0.5339], ["N", 0.4972, 0.3327, 0.5336], ["N", 0.6695, 0.6695, 0.5338], ["N", 0.8328, 0.0027, 0.5333], ["N", 0.6658, 0.1676, 0.5334], ["N", 0.8331, 0.5012, 0.5327], ["N", 0.9988, 0.8349, 0.5332], ["N", 0.0016, 0.3357, 0.5337], ["Ga", 0.1679, 0.6672, 0.4952], ["Ga", 0.3339, 0.0011, 0.4957], ["Ga", 0.1669, 0.1669, 0.4953], ["Ga", 0.3338, 0.5006, 0.4957], ["Ga", 0.5002, 0.8339, 0.4959], ["Ga", 0.4991, 0.3329, 0.4956], ["Ga", 0.6672, 0.6673, 0.4956], ["Ga", 0.833, 0.0004, 0.4956], ["Ga", 0.6665, 0.1665, 0.4955], ["Ga", 0.8332, 0.5001, 0.495], ["Ga", 0.9995, 0.8335, 0.4952], ["Ga", 0.0001, 0.3333, 0.4956], ["N", 0.0, 0.5, 0.4828], ["N", 0.1667, 0.8333, 0.4828], ["N", 0.0, 0.0, 0.4828], ["N", 0.1667, 0.3333, 0.4828], ["N", 0.3333, 0.6667, 0.4828], ["N", 0.3333, 0.1667, 0.4828], ["N", 0.5, 0.5, 0.4828], ["N", 0.6667, 0.8333, 0.4828], ["N", 0.5, 0.0, 0.4828], ["N", 0.6667, 0.3333, 0.4828], ["N", 0.8333, 0.6667, 0.4828], ["N", 0.8333, 0.1667, 0.4828], ["Ga", 0.0, 0.5, 0.4447], ["Ga", 0.1667, 0.8333, 0.4447], ["Ga", 0.0, 0.0, 0.4447], ["Ga", 0.1667, 0.3333, 0.4447], ["Ga", 0.3333, 0.6667, 0.4447], ["Ga", 0.3333, 0.1667, 0.4447], ["Ga", 0.5, 0.5, 0.4447], ["Ga", 0.6667, 0.8333, 0.4447], ["Ga", 0.5, 0.0, 0.4447], ["Ga", 0.6667, 0.3333, 0.4447], ["Ga", 0.8333, 0.6667, 0.4447], ["Ga", 0.8333, 0.1667, 0.4447], ["N", 0.1667, 0.6667, 0.4323], ["N", 0.3333, 1.0, 0.4323], ["N", 0.1667, 0.1667, 0.4323], ["N", 0.3333, 0.5, 0.4323], ["N", 0.5, 0.8333, 0.4323], ["N", 0.5, 0.3333, 0.4323], ["N", 0.6667, 0.6667, 0.4323], ["N", 0.8333, 1.0, 0.4323], ["N", 0.6667, 0.1667, 0.4323], ["N", 0.8333, 0.5, 0.4323], ["N", 0.0, 0.8333, 0.4323], ["N", 1.0, 0.3333, 0.4323], ["Ga", 0.1667, 0.6667, 0.3942], ["Ga", 0.3333, 1.0, 0.3942], ["Ga", 0.1667, 0.1667, 0.3942], ["Ga", 0.3333, 0.5, 0.3942], ["Ga", 0.5, 0.8333, 0.3942], ["Ga", 0.5, 0.3333, 0.3942], ["Ga", 0.6667, 0.6667, 0.3942], ["Ga", 0.8333, 1.0, 0.3942], ["Ga", 0.6667, 0.1667, 0.3942], ["Ga", 0.8333, 0.5, 0.3942], ["Ga", 0.0, 0.8333, 0.3942], ["Ga", 1.0, 0.3333, 0.3942], ["N", 0.0, 0.5, 0.3818], ["N", 0.1667, 0.8333, 0.3818], ["N", 0.0, 0.0, 0.3818], ["N", 0.1667, 0.3333, 0.3818], ["N", 0.3333, 0.6667, 0.3818], ["N", 0.3333, 0.1667, 0.3818], ["N", 0.5, 0.5, 0.3818], ["N", 0.6667, 0.8333, 0.3818], ["N", 0.5, 0.0, 0.3818], ["N", 0.6667, 0.3333, 0.3818], ["N", 0.8333, 0.6667, 0.3818], ["N", 0.8333, 0.1667, 0.3818], ["Ga", 0.0, 0.5, 0.3437], ["Ga", 0.1667, 0.8333, 0.3437], ["Ga", 0.0, 0.0, 0.3437], ["Ga", 0.1667, 0.3333, 0.3437], ["Ga", 0.3333, 0.6667, 0.3437], ["Ga", 0.3333, 0.1667, 0.3437], ["Ga", 0.5, 0.5, 0.3437], ["Ga", 0.6667, 0.8333, 0.3437], ["Ga", 0.5, 0.0, 0.3437], ["Ga", 0.6667, 0.3333, 0.3437], ["Ga", 0.8333, 0.6667, 0.3437], ["Ga", 0.8333, 0.1667, 0.3437], ["N", 0.1667, 0.6667, 0.3312], ["N", 0.3333, 1.0, 0.3312], ["N", 0.1667, 0.1667, 0.3312], ["N", 0.3333, 0.5, 0.3312], ["N", 0.5, 0.8333, 0.3312], ["N", 0.5, 0.3333, 0.3312], ["N", 0.6667, 0.6667, 0.3312], ["N", 0.8333, 1.0, 0.3312], ["N", 0.6667, 0.1667, 0.3312], ["N", 0.8333, 0.5, 0.3312], ["N", 0.0, 0.8333, 0.3312], ["N", 1.0, 0.3333, 0.3312], ["H", 0.3333, 1.0, 0.3114], ["H", 0.1667, 0.1667, 0.3114], ["H", 0.3333, 0.5, 0.3114], ["H", 0.5, 0.8333, 0.3114], ["H", 0.6667, 0.6667, 0.3114], ["H", 0.6667, 0.1667, 0.3114], ["H", 0.8333, 0.5, 0.3114], ["H", 0.0, 0.8333, 0.3114], ["H", 1.0, 0.3333, 0.3114], ["Ga", 0.9968, 0.4948, 0.0003], ["Ga", 0.1648, 0.8298, 0.001], ["Ga", 0.002, 0.0006, 0.9991], ["Ga", 0.1662, 0.3315, 0.0007], ["Ga", 0.3353, 0.6633, 0.0009], ["Ga", 0.3323, 0.1655, 0.9997], ["Ga", 0.5015, 0.4978, 0.0003], ["Ga", 0.6656, 0.8305, 0.9996], ["Ga", 0.4978, 0.9972, 0.9991], ["Ga", 0.6671, 0.3328, 0.0016], ["Ga", 0.8333, 0.668, 0.9978], ["Ga", 0.8316, 0.1637, 0.9997], ["N", 0.1672, 0.6625, 0.0122], ["N", 0.3327, 0.9981, 0.012], ["N", 0.1674, 0.1649, 0.0128], ["N", 0.3358, 0.499, 0.0126], ["N", 0.5002, 0.8322, 0.0123], ["N", 0.4985, 0.3312, 0.0127], ["N", 0.6675, 0.6656, 0.0121], ["N", 0.8322, 0.9967, 0.0116], ["N", 0.664, 0.1619, 0.0123], ["N", 0.8348, 0.5038, 0.0123], ["N", 0.9987, 0.8317, 0.012], ["N", 0.9979, 0.3301, 0.013], ["Ga", 0.1666, 0.6658, 0.0505], ["Ga", 0.3337, 0.0003, 0.0503], ["Ga", 0.1668, 0.1662, 0.0504], ["Ga", 0.3338, 0.4997, 0.0506], ["Ga", 0.5004, 0.8337, 0.0504], ["Ga", 0.4993, 0.333, 0.0506], ["Ga", 0.6673, 0.6667, 0.0502], ["Ga", 0.8334, 0.9997, 0.05], ["Ga", 0.6663, 0.1655, 0.0504], ["Ga", 0.834, 0.5017, 0.0503], ["Ga", 0.999, 0.833, 0.0501], ["Ga", 0.9996, 0.3328, 0.0506], ["N", 0.0, 0.5, 0.063], ["N", 0.1667, 0.8333, 0.063], ["N", 0.0, 0.0, 0.063], ["N", 0.1667, 0.3333, 0.063], ["N", 0.3333, 0.6667, 0.063], ["N", 0.3333, 0.1667, 0.063], ["N", 0.5, 0.5, 0.063], ["N", 0.6667, 0.8333, 0.063], ["N", 0.5, 0.0, 0.063], ["N", 0.6667, 0.3333, 0.063], ["N", 0.8333, 0.6667, 0.063], ["N", 0.8333, 0.1667, 0.063], ["Ga", 0.0, 0.5, 0.101], ["Ga", 0.1667, 0.8333, 0.101], ["Ga", 0.0, 0.0, 0.101], ["Ga", 0.1667, 0.3333, 0.101], ["Ga", 0.3333, 0.6667, 0.101], ["Ga", 0.3333, 0.1667, 0.101], ["Ga", 0.5, 0.5, 0.101], ["Ga", 0.6667, 0.8333, 0.101], ["Ga", 0.5, 0.0, 0.101], ["Ga", 0.6667, 0.3333, 0.101], ["Ga", 0.8333, 0.6667, 0.101], ["Ga", 0.8333, 0.1667, 0.101], ["N", 0.1667, 0.6667, 0.1135], ["N", 0.3333, 1.0, 0.1135], ["N", 0.1667, 0.1667, 0.1135], ["N", 0.3333, 0.5, 0.1135], ["N", 0.5, 0.8333, 0.1135], ["N", 0.5, 0.3333, 0.1135], ["N", 0.6667, 0.6667, 0.1135], ["N", 0.8333, 1.0, 0.1135], ["N", 0.6667, 0.1667, 0.1135], ["N", 0.8333, 0.5, 0.1135], ["N", 0.0, 0.8333, 0.1135], ["N", 1.0, 0.3333, 0.1135], ["Ga", 0.1667, 0.6667, 0.1516], ["Ga", 0.3333, 1.0, 0.1516], ["Ga", 0.1667, 0.1667, 0.1516], ["Ga", 0.3333, 0.5, 0.1516], ["Ga", 0.5, 0.8333, 0.1516], ["Ga", 0.5, 0.3333, 0.1516], ["Ga", 0.6667, 0.6667, 0.1516], ["Ga", 0.8333, 1.0, 0.1516], ["Ga", 0.6667, 0.1667, 0.1516], ["Ga", 0.8333, 0.5, 0.1516], ["Ga", 0.0, 0.8333, 0.1516], ["Ga", 1.0, 0.3333, 0.1516], ["N", 0.0, 0.5, 0.164], ["N", 0.1667, 0.8333, 0.164], ["N", 0.0, 0.0, 0.164], ["N", 0.1667, 0.3333, 0.164], ["N", 0.3333, 0.6667, 0.164], ["N", 0.3333, 0.1667, 0.164], ["N", 0.5, 0.5, 0.164], ["N", 0.6667, 0.8333, 0.164], ["N", 0.5, 0.0, 0.164], ["N", 0.6667, 0.3333, 0.164], ["N", 0.8333, 0.6667, 0.164], ["N", 0.8333, 0.1667, 0.164], ["Ga", 0.0, 0.5, 0.2021], ["Ga", 0.1667, 0.8333, 0.2021], ["Ga", 0.0, 0.0, 0.2021], ["Ga", 0.1667, 0.3333, 0.2021], ["Ga", 0.3333, 0.6667, 0.2021], ["Ga", 0.3333, 0.1667, 0.2021], ["Ga", 0.5, 0.5, 0.2021], ["Ga", 0.6667, 0.8333, 0.2021], ["Ga", 0.5, 0.0, 0.2021], ["Ga", 0.6667, 0.3333, 0.2021], ["Ga", 0.8333, 0.6667, 0.2021], ["Ga", 0.8333, 0.1667, 0.2021], ["N", 0.1667, 0.6667, 0.2145], ["N", 0.3333, 1.0, 0.2145], ["N", 0.1667, 0.1667, 0.2145], ["N", 0.3333, 0.5, 0.2145], ["N", 0.5, 0.8333, 0.2145], ["N", 0.5, 0.3333, 0.2145], ["N", 0.6667, 0.6667, 0.2145], ["N", 0.8333, 1.0, 0.2145], ["N", 0.6667, 0.1667, 0.2145], ["N", 0.8333, 0.5, 0.2145], ["N", 0.0, 0.8333, 0.2145], ["N", 1.0, 0.3333, 0.2145], ["H", 0.3333, 1.0, 0.2344], ["H", 0.1667, 0.1667, 0.2344], ["H", 0.3333, 0.5, 0.2344], ["H", 0.5, 0.8333, 0.2344], ["H", 0.6667, 0.6667, 0.2344], ["H", 0.6667, 0.1667, 0.2344], ["H", 0.8333, 0.5, 0.2344], ["H", 0.0, 0.8333, 0.2344], ["H", 1.0, 0.3333, 0.2344], ["Zn", 0.0233, 0.7966, 0.6516], ["O", 0.5697, 0.315, 0.7109], ["Zn", 0.9071, 0.7107, 0.7646], ["Zn", 0.6988, 0.4679, 0.7327], ["O", 0.6278, 0.7989, 0.9633], ["Al", 0.9852, 0.4022, 0.8598], ["Zn", 0.5244, 0.4568, 0.9002], ["O", 0.8751, 0.8342, 0.6337], ["Al", 0.6575, 0.6645, 0.9483], ["Zn", 0.8753, 0.264, 0.6497], ["O", 0.3073, 0.0807, 0.8422], ["Zn", 0.8604, 0.2591, 0.754], ["O", 0.3122, 0.5137, 0.6334], ["Al", 0.4899, 0.819, 0.9493], ["Zn", 0.7664, 0.7596, 0.6951], ["O", 0.9156, 0.9538, 0.6973], ["O", 0.9993, 0.016, 0.5811], ["O", 0.0252, 0.3907, 0.6298], ["Al", 0.4134, 0.9943, 0.8447], ["O", 0.2466, 0.7345, 0.767], ["O", 0.6844, 0.4922, 0.6275], ["O", 0.8107, 0.823, 0.759], ["Zn", 0.8494, 0.7187, 0.8198], ["O", 0.1234, 0.9807, 0.6696], ["O", 0.5705, 0.3226, 0.9138], ["Zn", 0.902, 0.9899, 0.7403], ["Zn", 0.3645, 0.161, 0.8071], ["O", 0.6705, 0.538, 0.7676], ["Zn", 0.3623, 0.5098, 0.598], ["Zn", 0.9531, 0.01, 0.6539], ["O", 0.0494, 0.3857, 0.7459], ["O", 0.0827, 0.3505, 0.8774], ["O", 0.0064, 0.7687, 0.7965], ["O", 0.2876, 0.2364, 0.8832], ["Zn", 0.4767, 0.6314, 0.7141], ["O", 0.6756, 0.34, 0.9666], ["O", 0.9948, 0.4913, 0.964], ["O", 0.2905, 0.1506, 0.583], ["Al", 0.6453, 0.6717, 0.7548], ["O", 0.7048, 0.134, 0.8892], ["Al", 0.2945, 0.6613, 0.837], ["Zn", 0.6679, 0.1845, 0.598], ["O", 0.1831, 0.9666, 0.9227], ["O", 0.9069, 0.5776, 0.7395], ["O", 0.6016, 0.6621, 0.6704], ["O", 0.8709, 0.2804, 0.8362], ["Zn", 0.5078, 0.549, 0.8392], ["Zn", 0.4518, 0.6542, 0.8951], ["Zn", 0.2672, 0.054, 0.8864], ["Zn", 0.8972, 0.1318, 0.6973], ["O", 0.8085, 0.0777, 0.6624], ["Zn", 0.0005, 0.6924, 0.7082], ["Zn", 0.7775, 0.5258, 0.8584], ["Zn", 0.1602, 0.6477, 0.9543], ["O", 0.4552, 0.0494, 0.6756], ["Zn", 0.5512, 0.0739, 0.7871], ["Zn", 0.8371, 0.8755, 0.6003], ["Zn", 0.5193, 0.3215, 0.9481], ["Zn", 0.4202, 0.3523, 0.6934], ["Zn", 0.511, 0.8424, 0.5978], ["O", 0.6635, 0.7003, 0.8199], ["Zn", 0.3258, 0.471, 0.9471], ["O", 0.5254, 0.5063, 0.5822], ["O", 0.5193, 0.819, 0.7075], ["O", 0.114, 0.5609, 0.844], ["O", 0.3866, 0.9822, 0.8795], ["Zn", 0.5828, 0.8118, 0.8273], ["O", 0.5489, 0.1303, 0.8235], ["O", 0.1008, 0.1574, 0.6293], ["O", 0.5585, 0.9336, 0.8497], ["O", 0.0113, 0.5233, 0.5803], ["O", 0.4348, 0.9977, 0.7278], ["Zn", 0.0782, 0.7174, 0.846], ["O", 0.2817, 0.6867, 0.6662], ["Zn", 0.5839, 0.3121, 0.6436], ["Zn", 0.3431, 0.8075, 0.7054], ["O", 0.5147, 0.5035, 0.9635], ["Al", 0.0152, 0.6708, 0.5948], ["O", 0.3918, 0.6838, 0.8084], ["O", 0.1724, 0.3304, 0.9657], ["O", 0.7985, 0.0941, 0.7309], ["O", 0.842, 0.6486, 0.583], ["O", 0.0628, 0.6852, 0.6275], ["O", 0.4781, 0.654, 0.7563], ["O", 0.546, 0.9131, 0.7728], ["Zn", 0.3386, 0.8597, 0.6479], ["Zn", 0.169, 0.5072, 0.6918], ["O", 0.4721, 0.9579, 0.963], ["O", 0.6133, 0.645, 0.9161], ["O", 0.3025, 0.1335, 0.7002], ["O", 0.1508, 0.8251, 0.5804], ["Zn", 0.7358, 0.647, 0.6496], ["Zn", 0.2637, 0.9289, 0.7487], ["Zn", 0.8252, 0.331, 0.9522], ["Zn", 0.0011, 0.3507, 0.5939], ["Zn", 0.1604, 0.323, 0.7286], ["O", 0.8233, 0.6997, 0.9616], ["Zn", 0.7086, 0.3011, 0.896], ["O", 0.9226, 0.7244, 0.8548], ["O", 0.5076, 0.8602, 0.6352], ["O", 0.1594, 0.649, 0.7117], ["Zn", 0.1934, 0.1342, 0.9401], ["O", 0.0914, 0.1901, 0.9192], ["O", 0.4269, 0.3565, 0.8163], ["Zn", 0.6138, 0.0305, 0.6562], ["O", 0.0898, 0.1292, 0.7289], ["O", 0.1083, 0.8802, 0.7253], ["Zn", 0.775, 0.329, 0.8105], ["O", 0.6748, 0.8447, 0.5825], ["O", 0.6619, 0.3447, 0.581], ["Zn", 0.1623, 0.3329, 0.6467], ["O", 0.278, 0.82, 0.833], ["O", 0.8313, 0.1696, 0.9638], ["Al", 0.1097, 0.0147, 0.7055], ["O", 0.8312, 0.1918, 0.5819], ["O", 0.0152, 0.012, 0.9636], ["Zn", 0.5379, 0.9615, 0.8919], ["O", 0.4115, 0.2735, 0.6574], ["O", 0.4948, 0.0099, 0.5833], ["O", 0.301, 0.9932, 0.6335], ["Zn", 0.3104, 0.9933, 0.5968], ["Zn", 0.5964, 0.955, 0.736], ["Zn", 0.3246, 0.978, 0.9461], ["O", 0.6819, 0.213, 0.636], ["O", 0.3379, 0.6614, 0.963], ["O", 0.7643, 0.4904, 0.8202], ["O", 0.0487, 0.3177, 0.68], ["Al", 0.4614, 0.1326, 0.7067], ["O", 0.5732, 0.4593, 0.8643], ["Zn", 0.0119, 0.849, 0.9467], ["O", 0.869, 0.4424, 0.8783], ["Al", 0.1877, 0.3102, 0.8945], ["O", 0.3194, 0.4473, 0.7058], ["Zn", 0.6054, 0.4601, 0.8002], ["Al", 0.3101, 0.0888, 0.6628], ["O", 0.6515, 0.6248, 0.7215], ["O", 0.3574, 0.6697, 0.5825], ["O", 0.4072, 0.6318, 0.8583], ["Al", 0.4093, 0.7379, 0.7756], ["O", 0.8867, 0.6816, 0.6787], ["O", 0.3326, 0.463, 0.9106], ["Zn", 0.2014, 0.8319, 0.7971], ["Zn", 0.0914, 0.5768, 0.7479], ["Al", 0.6731, 0.4977, 0.5943], ["O", 0.1697, 0.3253, 0.5824], ["Zn", 0.1603, 0.5825, 0.6362], ["Zn", 0.9868, 0.179, 0.9478], ["O", 0.3343, 0.0214, 0.7823], ["O", 0.1554, 0.8123, 0.9648], ["Zn", 0.7132, 0.126, 0.8504], ["O", 0.4664, 0.8083, 0.9163], ["Zn", 0.4576, 0.6772, 0.6545], ["Zn", 0.4079, 0.2783, 0.8528], ["O", 0.7237, 0.2457, 0.7767], ["O", 0.3484, 0.1632, 0.9633], ["Al", 0.1439, 0.1599, 0.5963]]}, "definitions": "The barrier for holes is the channel's valence edge less the insulator's, and that for electrons is the insulator's conduction edge less the channel's. By our own rule, the glass's valence edge passes over one filled level for every 20 anions, which in oxides usually puts it 0.2 to 0.7 eV under the highest, and with nitrogen can put it further. Its conduction edge passes over up to as many empty levels that are spread over fewer than ten atoms.", "run_times": ["r²SCAN and HSE06 on the channel's crystal (4 atoms): 11 s on 16 vCPUs (Intel Xeon).", "melt, quench and vibrations of the glass with PET-MAD, 6 runs (147 atoms): 2,968 to 3,508 s each on 4 vCPUs (AMD EPYC, Intel Xeon).", "r²SCAN relaxation of the glass in the DFT code, 6 runs (147 atoms): 330 to 1,006 s each on 16 vCPUs (Intel Xeon).", "levels of the glass in the DFT code, once with HSE06 and twice with dielectric-dependent PBE0, 6 runs (147 atoms): 983 to 1,627 s each on 16 vCPUs (Intel Xeon).", "melt and quench of the insulator on the channel with PET-MAD, 10 runs (324 atoms): 798 to 3,679 s each on 16 vCPUs (AMD EPYC, Intel Xeon).", "r²SCAN relaxation of the stack in the DFT code, 10 runs (414 atoms): 394 to 1,467 s each on 16 vCPUs (Intel Xeon)."]}